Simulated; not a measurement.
{"formula": "Pb4Sb6S13", "space_group": "C2/m", "property": "orbital make-up of the electronic states", "method": {"name": "r²SCAN+rVV10, with Löwdin's projections of the states", "program": "our DFT code", "known_error": "In our tests on 61 crystals, our DFT code and VASP agreed within 0.05 eV on a centre and 1 point on a share nine times in ten, but another choice of orbitals often changes a share by 10 to 60% of itself, and typically moves a centre by 0.1 eV, or by 0.3 for an early metal's d and 0.7 for a metal's p."}, "notes": ["Our DFT code projects the states on free atoms' orbitals, made orthogonal by Löwdin's method, and our own script averages over energy, so counts and shares are approximate.", "A shell's centre is the mean energy of the middle 80% of its filled states, over all its element's atoms, and its marks are the means around their 10% and 90% points. Its count includes its share of the bonds, so a formally empty shell has one too.", "Energies are from the valence-band top, and states are counted down to −17 eV. A shell may have gaps between its marks, so its centre is a mean and needn't be a level. Weight in a distant band can pull a mark far out, and the centre too.", "The shares of the highest filled and the lowest empty state are means over any states that are degenerate with them. Those within 0.3 eV can differ, since a flatter band nearby can outweigh that state.", "The rest of the states lies in shells that aren't named, such as most elements' outer s, or in no orbital, as between the atoms.", "These states are calculated without spin–orbit coupling, which would split Pb 6p and Sb 5p.", "The remaining notes are on the crystal's structure and ground state.", "Without spin–orbit coupling, a narrow gap in r²SCAN+rVV10 of a compound of Sb, Te, Hg or Tl can be too wide as well as too narrow."], "structure": {"cell": {"a": 33.232, "b": 3.926, "c": 23.794, "beta": 132.92}, "sites": [["Pb", "4i", 0.0199, 0, 0.2511], ["Pb", "4i", 0.1337, 0, 0.9894], ["Pb", "4i", 0.1659, 0, 0.4869], ["Pb", "4i", 0.1947, 0, 0.7016], ["Sb", "4i", 0.195, 0, 0.8857], ["Sb", "4i", 0.3357, 0, 0.6743], ["Sb", "4i", 0.3551, 0, 0.851], ["Sb", "4i", 0.4211, 0, 0.3118], ["Sb", "4i", 0.4396, 0, 0.5032], ["Sb", "4i", 0.4922, 0, 0.9093], ["S", "4i", 0.0516, 0, 0.4164], ["S", "4i", 0.0619, 0, 0.013], ["S", "4i", 0.0749, 0, 0.2014], ["S", "4i", 0.0792, 0, 0.6057], ["S", "4i", 0.0914, 0, 0.7786], ["S", "4i", 0.2035, 0, 0.2415], ["S", "4i", 0.2235, 0, 0.4196], ["S", "4i", 0.3065, 0, 0.8934], ["S", "4i", 0.3133, 0, 0.0527], ["S", "4i", 0.3208, 0, 0.2234], ["S", "4i", 0.34, 0, 0.4209], ["S", "4i", 0.3894, 0, 0.6371], ["S", "4i", 0.4563, 0, 0.1303]], "relaxed_in": "r²SCAN+rVV10", "starting_structure": "a calculated one from the Open Quantum Materials Database"}, "values": {"filled_shells": {"Pb 6s": {"electrons_per_atom": 1.9, "centre_eV": -6.95, "lower_mark_eV": -9.6, "upper_mark_eV": -1.3}, "Pb 6p": {"electrons_per_atom": 1.5, "centre_eV": null, "lower_mark_eV": null, "upper_mark_eV": -1.4}, "Sb 5s": {"electrons_per_atom": 1.8, "centre_eV": -8.27, "lower_mark_eV": -13.6, "upper_mark_eV": -1.3}, "Sb 5p": {"electrons_per_atom": 2.4, "centre_eV": null, "lower_mark_eV": null, "upper_mark_eV": -1.5}, "S 3p": {"electrons_per_atom": 4.6, "centre_eV": -2.55, "lower_mark_eV": -6.0, "upper_mark_eV": -0.7}}, "shares_within_0.3_eV_of_the_valence_band_top_percent": {"S 3p": 73, "Sb 5s": 12, "Sb 5p": 7, "Pb 6s": 3, "Pb 6p": 1, "the rest": 3}, "shares_within_0.3_eV_of_the_conduction_band_bottom_percent": {"Sb 5p": 54, "S 3p": 16, "Pb 6p": 8, "Sb 5s": 2, "Pb 6s": 1, "the rest": 19}, "shares_of_the_highest_filled_state_percent": {"S 3p": 71, "Sb 5s": 14, "Sb 5p": 10, "Pb 6s": 1, "Pb 6p": 1, "the rest": 3}, "shares_of_the_lowest_empty_state_percent": {"Sb 5p": 56, "S 3p": 15, "Pb 6p": 7, "Sb 5s": 2, "the rest": 19}}, "ground_state": {"method": "r²SCAN+rVV10", "program": "our DFT code", "energy_above_hull_meV_per_atom": 7, "magnetic_order": "none"}, "notes_on_the_results": {"notes": ["Part of Pb 6p lies far down, among the s bands, which pull its lower mark down to −13.1 eV, and can pull its centre too, which comes out at −4.37 eV, so neither is given as a value.", "Part of Sb 5p lies far down, among the s bands, which pull its lower mark down to −12.3 eV, and can pull its centre too, which comes out at −4.45 eV, so neither is given as a value."]}, "run_times": {"this_property": ["Our DFT code, r²SCAN+rVV10 single point with density of states (46 atoms, 7×7×7 k-mesh, 14×14×14 k-mesh for the density of states): 36 min on 16 vCPUs (AMD EPYC)."]}}